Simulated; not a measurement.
{"formula": "AgAlSe2", "space_group": "I-42d", "property": "point defect", "of": {"defect": "interstitial Ag"}, "method": {"name": "r²SCAN supercell at one k-point, searched from several starting structures in PBEsol, corrected for its size, and set against HSE06's band edges", "program": "VASP 6.6.1, with our DFT code for the band edges and the permittivity, and pydefect 0.10.1 for the correction", "known_error": "This sort of defect wasn't checked systematically, but donors' levels deeper than 0.1 eV were 0.4 eV from measured ones on average, and anion vacancies' 0.6 eV; formation energies were 0.5 eV off for Schottky and Frenkel pairs, nearly all in halides, and a like calculation of neutral oxygen vacancies was 0.8 eV off."}, "notes": ["Charges from +3 to −1 were calculated, in a supercell of 48 atoms whose images lie 11.0 Å apart. There, at one k-point, VASP relaxed nine defect structures with PBEsol, and then, with r²SCAN, the best at each charge that the defect held. A relaxation stops, often at its first step in the second functional, once it is predicted to gain under 4 meV more in the first or 8 meV in the second, and that gain is counted. One that runs out of steps may have up to 50 meV left. The size correction (after Kumagai and Oba) uses a static permittivity of 8.2 to 8.6 by axis.", "Where Ag has a partly filled d or f shell, its levels are less sure, since r²SCAN misplaces such a shell.", "Only a few of its possible places were calculated, so a lower one may have been missed. Only the nearest neighbours are listed, so longer bonds may be left out.", "The remaining notes are on the crystal's structure and ground state.", "r²SCAN puts Cu's and Ag's filled d levels too high, so such a compound's gap is typically 0.6 to 1.1 eV too narrow, and can close."], "values": {"host_band_gap_eV": 2.31, "stable_charges": [1, 0], "transition_levels": [{"charges": "+1/0", "above_valence_band_eV": 2.27, "below_conduction_band_eV": 0.03, "kind": "shallow donor"}], "formation_energy_with_fermi_level_at_valence_band_top_eV": {"+1": -0.02, "0": 2.25, "-1": 4.77}, "formation_energy_with_fermi_level_in_mid_gap_eV": 1.13, "growth_for_these_energies": {"favours_the_defect": "most", "chemical_potentials_from_elements_at_0_K_eV": {"Ag": 0.0}, "in_equilibrium_with": ["elemental Ag"]}, "opposite_growth": {"chemical_potentials_from_elements_at_0_K_eV": {"Ag": -0.45}, "in_equilibrium_with": ["elemental Se", "solid Al₂Se₃ from the Materials Project"], "adds_to_formation_energy_eV": 0.45}}, "structure": {"cell": {"a": 6.001, "c": 10.935}, "sites": [["Ag", "4a", 0, 0, 0], ["Al", "4b", 0, 0, 0.5], ["Se", "8d", 0.2875, 0.25, 0.125]], "relaxed_in": "r²SCAN", "starting_structure": "a measured one from the Crystallography Open Database"}, "ground_state": {"method": "r²SCAN", "program": "our DFT code", "energy_above_hull_meV_per_atom": 0, "magnetic_order": "none"}, "notes_on_the_results": {"notes": ["Aligned by the mean electrostatic potential, HSE06's valence-band top lies 0.42 eV below r²SCAN's, and its conduction-band bottom 0.12 eV above r²SCAN's, whose gap is 1.76 eV with the supercell's settings. Unless it is said below, a deep level stays put while those edges move, so its depth changes by that edge's shift.", "The level (+1/0) is shallow: no deeper state of its electron was found by a search that began in PBEsol, and a hydrogen-like model with a calculated band mass of 0.17 free-electron masses binds it by roughly 0.033 eV. No negative state was found to be stable in the gap (though the crossing (+1/−1) lies only 0.09 eV inside the conduction band).", "At a charge of +1, it has 2 Ag at 2.69 Å, 5 Se at 2.71 to 3.14 Å and 2 Al at 2.90 Å.", "At a charge of −1 it or the atoms near it can rearrange, but the best such structure that was found misses being stable by 0.22 eV where it comes nearest: it has 2 Al at 2.58 Å, 2 Se at 2.58 to 3.08 Å and 2 Ag at 2.77 Å, and one Ag atom has moved 1.1 Å away from it.", "With the Fermi level less than 0.02 eV above the valence-band top its energy is below zero, so it would form until it had pushed the Fermi level back."]}, "run_times": {"this_property": ["Our DFT code, r²SCAN single point (8 atoms, 75 k-points): 19 s on 4 vCPUs (Intel Xeon).", "Our DFT code, HSE06 single point with band energies (8 atoms, 75 k-points, bands at 2 k-points): 33 s on 16 vCPUs (Intel Xeon).", "Our DFT code, r²SCAN single point with band energies (8 atoms, 5×5×5 k-mesh, bands at 4 k-points): 10 s on 4 vCPUs (Intel Xeon).", "Our DFT code, r²SCAN DFPT Γ-point phonons, permittivity and Born charges with their ground state (8 atoms, 75 k-points, 672-point k-mesh for the field's response in a reduced basis): 12 min on 16 vCPUs (Intel Xeon).", "pydefect, finite-size charge corrections, 9 runs: 2 to 3 s each on 4 vCPUs (AMD EPYC), summing to 23 s.", "Its runs, timed or not, include those on the perfect crystal, and any on an element, but not those behind its hull of competing phases."]}}